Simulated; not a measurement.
{"material": "amorphous SiO₂/largely crystalline HfO₂ with an oxide layer of 50% Nb and 50% Tl", "family": "dipole layers between amorphous silica and largely crystalline hafnia", "design": {"dopant": "Nb", "codopant": "Tl", "share": 50}, "added_cations_1e14_per_cm2": {"Nb": 3.63, "Tl": 3.63}, "method": "Learned potentials made this structure. NEP89 quenched the two films, and PET-MAD relaxed them, and then, with every mass set to 25 u, melted the middle of the stack at 5000 K, held it at 3200 K for 4.5 ps, cooled it to 1400 K in 9 ps and then to 100 K, and relaxed it. r²SCAN at 500 eV (PAW, Γ point, dipole correction) then relaxed it for up to 12 steps, towards 0.12 eV/Å. Atoms tagged 0 stayed where the potentials put them, and those tagged 2 moved as one body. The undoped stacks' and crystalline oxides' values were calculated beforehand in the DFT code, with the same PAW files. A threshold shift is the vacuum step of a blank, which is the same stack with a layer of HfO₂, less this stack's.", "check_against_measurements": "This method missed its check: for six elements, differences between mean shifts were 0.32 V off, where 0.25 was allowed and predicting no change gives 0.44. That supports a large change's direction, and not its size. The other quantities are unchecked. No measured shift was compared for Nb. No measured shift was compared for Tl.", "limits": "There is no silicon channel, gate metal or fixed charge, and the layer was put at the interface by hand. The potentials have no explicit long-range electrostatics. PET-MAD's energies favour large dipoles more than r²SCAN's do, so it probably exaggerates differences between layers. The slab's free faces can set its gap. The melt's height is fixed by an assumed volume for each oxide, which the added thickness mostly repeats.", "note": "This is one small glass. Its step scatters from glass to glass by 0.6 to 1.2 V, depending on the layer, so only the mean of many is a prediction. A state's shares are as the DFT code divides it among the atoms, and another division would give other shares.", "zero_of_the_shifts": "The blank only adds HfO₂ to HfO₂, which should shift nothing, yet its vacuum step lies 0.26 ± 0.05 V from that of the stack with no layer, for an unknown cause. So the zero of these shifts is unsure by about that much, and those from the blank were mostly more negative than the measured ones.", "threshold_shift_of_all_cells_V": {"mean": -0.577, "standard_error": 0.077, "cells": 125, "mean_from_the_stack_with_no_layer": -0.313}, "r2SCAN": {"vacuum_step_hafnia_less_silica_eV": -1.193, "slab_gap_eV": 3.639, "highest_filled_state_shares": {"O": 0.67, "Si": 0.0, "Hf": 0.03, "Nb": 0.02, "Tl": 0.29}, "lowest_empty_state_shares": {"O": 0.34, "Si": 0.0, "Hf": 0.08, "Nb": 0.56, "Tl": 0.03}, "threshold_shift_V": -0.636, "largest_force_left_eV_per_angstrom": 0.076, "dopants": {"Nb": {"effective_coordination_number": 5.01, "oxygen_bond_angstrom": 1.928, "share_of_its_oxygens_on_Si": 0.42, "share_of_its_oxygens_on_Hf": 0.47}, "Tl": {"effective_coordination_number": 4.38, "oxygen_bond_angstrom": 2.765, "share_of_its_oxygens_on_Si": 0.16, "share_of_its_oxygens_on_Hf": 0.74}}, "Si_O_Si_bridges": 44, "oxygens_on_one_Si": 8, "O_O_bonds": 0}, "structure_from_the_learned_potentials": {"cell_angstrom": [10.5, 10.5, 29.0], "elements": "O O Si O O Si O O O O Si Si O Si O O Si Si Si O Si O O O Si Si O O O O Si Si O O O O Si O O O O O Si O Si Si O Si O O O O Si O O O O O O O O Si O Si Si Si O O Si O O O O O Hf O O O O O O Hf Hf Hf Hf O Hf Hf O O O O O O O Hf O Hf O O O O O O Hf O Hf Hf O O Hf O Hf O O O O O Hf Hf Hf O O Hf O O O Hf O O O Hf Hf O O Hf O O O O Hf Hf O O O O O Nb O Tl Tl Tl O O Nb O Nb O O O O O Nb Tl", "tags": "10011100110111100111001010010100011010000001010000110001011001111111010121122121211112211111222221211221122211222122111111112222111221221211222211111111111111111111", "positions_angstrom": [[8.673, 5.467, 12.672], [4.109, 6.675, 7.13], [1.584, 4.051, 7.654], [9.431, 10.401, 11.569], [7.341, 6.341, 10.484], [0.128, 3.64, 10.039], [2.352, 7.379, 5.377], [8.678, 5.124, 7.271], [3.048, 1.758, 9.951], [9.121, 3.693, 9.402], [1.629, 8.667, 6.098], [7.942, 6.711, 11.938], [1.759, 0.408, 11.94], [1.753, 8.526, 9.306], [6.757, 10.106, 11.901], [1.655, 8.47, 7.724], [7.398, 9.168, 8.187], [3.287, 6.659, 11.214], [7.967, 0.151, 10.947], [6.951, 3.884, 18.173], [3.836, 0.393, 5.955], [2.869, 3.189, 7.186], [5.477, 5.035, 14.583], [0.127, 3.354, 7.489], [1.457, 4.401, 12.343], [7.943, 5.652, 5.907], [7.91, 9.407, 5.087], [0.312, 8.746, 10.005], [6.96, 10.434, 7.266], [4.75, 6.231, 10.714], [5.672, 6.67, 7.55], [6.789, 10.482, 5.646], [5.194, 10.15, 5.405], [2.722, 9.781, 9.547], [5.069, 0.139, 9.996], [5.534, 3.272, 6.312], [10.125, 8.933, 11.466], [0.074, 8.82, 5.61], [6.182, 8.06, 8.246], [6.534, 6.389, 6.219], [7.602, 4.289, 5.034], [2.514, 9.981, 5.703], [3.943, 3.288, 5.956], [2.448, 7.221, 9.949], [9.007, 8.393, 5.812], [5.294, 0.265, 11.618], [3.984, 0.674, 7.561], [2.973, 6.073, 6.124], [8.116, 2.613, 6.937], [3.692, 1.853, 5.202], [0.493, 2.086, 10.327], [1.436, 4.298, 9.258], [9.042, 3.619, 7.785], [3.614, 4.779, 5.302], [7.008, 1.477, 5.001], [2.11, 2.919, 12.234], [8.846, 6.849, 5.26], [2.606, 5.377, 11.852], [7.214, 3.226, 13.075], [8.65, 8.45, 7.411], [5.913, 5.393, 8.518], [3.712, 0.491, 9.166], [7.704, 1.759, 10.834], [6.655, 2.725, 11.626], [1.885, 1.766, 11.108], [6.035, 5.465, 10.129], [8.874, 7.957, 11.693], [6.206, 3.986, 10.737], [7.038, 2.917, 5.771], [7.876, 9.802, 9.572], [1.665, 5.462, 6.876], [5.344, 1.851, 11.975], [0.477, 6.003, 23.992], [9.235, 4.564, 18.245], [2.891, 4.432, 19.859], [8.117, 7.744, 21.984], [5.396, 0.749, 22.179], [8.682, 7.257, 17.807], [8.161, 2.492, 23.938], [9.428, 5.946, 20.36], [0.471, 2.503, 23.997], [2.182, 8.094, 19.932], [0.214, 5.906, 18.593], [7.622, 5.645, 17.373], [4.481, 4.59, 16.297], [0.47, 9.506, 23.999], [6.869, 4.244, 23.565], [5.287, 7.208, 19.097], [3.936, 9.4, 20.415], [2.384, 9.558, 14.68], [1.67, 6.03, 20.069], [4.287, 5.958, 20.36], [8.117, 4.241, 21.98], [8.161, 9.489, 23.944], [5.396, 4.249, 22.175], [1.619, 7.754, 23.57], [0.146, 0.751, 22.181], [10.322, 0.826, 19.513], [2.867, 7.76, 21.983], [9.503, 2.533, 20.357], [1.514, 10.084, 19.731], [8.117, 0.74, 21.985], [5.396, 7.752, 22.177], [6.813, 2.422, 20.139], [3.256, 0.7, 19.75], [0.144, 7.753, 22.183], [4.281, 2.499, 22.464], [6.867, 7.744, 23.568], [9.212, 9.651, 20.375], [3.213, 1.352, 17.756], [1.617, 0.754, 23.573], [8.166, 5.988, 23.938], [9.532, 2.498, 22.467], [4.048, 2.581, 20.304], [5.72, 2.497, 23.992], [2.912, 9.505, 23.943], [1.576, 2.233, 19.522], [0.398, 6.165, 16.539], [8.115, 4.023, 19.886], [8.53, 7.751, 19.758], [5.413, 2.627, 18.552], [8.428, 0.744, 18.594], [0.382, 3.246, 16.175], [7.142, 0.354, 19.969], [2.868, 4.252, 21.979], [2.918, 6.004, 23.934], [2.915, 2.507, 23.941], [9.534, 5.998, 22.466], [5.369, 0.626, 18.988], [2.804, 3.372, 16.031], [4.187, 4.263, 18.333], [9.53, 9.5, 22.47], [6.866, 0.744, 23.57], [2.994, 5.849, 15.692], [5.724, 5.997, 23.989], [4.284, 6.0, 22.461], [8.105, 5.041, 15.5], [0.146, 4.248, 22.181], [3.431, 7.73, 18.479], [6.697, 8.739, 19.551], [1.622, 4.251, 23.568], [4.28, 9.501, 22.468], [5.719, 9.497, 23.996], [2.867, 0.758, 21.986], [1.598, 4.376, 18.175], [0.138, 4.462, 11.418], [0.684, 8.607, 12.625], [1.384, 4.849, 15.648], [5.668, 6.312, 17.239], [0.189, 8.773, 16.271], [4.528, 0.833, 15.404], [4.89, 7.76, 14.686], [0.299, 7.888, 19.034], [5.414, 2.79, 16.514], [2.435, 9.401, 12.924], [0.343, 1.066, 17.572], [7.235, 4.96, 13.879], [6.725, 6.771, 13.057], [7.057, 6.09, 19.523], [3.337, 7.739, 12.413], [0.986, 4.811, 13.827], [4.232, 10.144, 12.618], [1.64, 2.455, 17.512], [8.626, 2.006, 16.246]]}, "structure_after_r2SCAN": {"cell_angstrom": [10.5, 10.5, 29.0], "elements": "O O Si O O Si O O O O Si Si O Si O O Si Si Si O Si O O O Si Si O O O O Si Si O O O O Si O O O O O Si O Si Si O Si O O O O Si O O O O O O O O Si O Si Si Si O O Si O O O O O Hf O O O O O O Hf Hf Hf Hf O Hf Hf O O O O O O O Hf O Hf O O O O O O Hf O Hf Hf O O Hf O Hf O O O O O Hf Hf Hf O O Hf O O O Hf O O O Hf Hf O O Hf O O O O Hf Hf O O O O O Nb O Tl Tl Tl O O Nb O Nb O O O O O Nb Tl", "tags": "10011100110111100111001010010100011010000001010000110001011001111111010121122121211112211111222221211221122211222122111111112222111221221211222211111111111111111111", "positions_angstrom": [[8.848, 5.422, 12.674], [4.109, 6.675, 7.13], [1.584, 4.051, 7.654], [9.506, 10.336, 11.584], [7.403, 6.29, 10.524], [0.172, 3.598, 10.064], [2.352, 7.379, 5.377], [8.678, 5.124, 7.271], [3.078, 1.686, 9.936], [9.167, 3.692, 9.41], [1.629, 8.667, 6.098], [8.047, 6.639, 11.968], [1.796, 0.311, 11.902], [1.845, 8.463, 9.308], [6.835, 10.07, 11.89], [1.655, 8.47, 7.724], [7.398, 9.168, 8.187], [3.346, 6.588, 11.21], [8.054, 0.102, 10.944], [7.378, 3.651, 18.314], [3.836, 0.393, 5.955], [2.869, 3.189, 7.186], [5.781, 4.889, 14.698], [0.127, 3.354, 7.489], [1.579, 4.29, 12.383], [7.943, 5.652, 5.907], [7.91, 9.407, 5.087], [0.441, 8.692, 10.07], [6.96, 10.434, 7.266], [4.828, 6.164, 10.764], [5.672, 6.67, 7.55], [6.789, 10.482, 5.646], [5.194, 10.15, 5.405], [2.87, 9.673, 9.536], [5.166, 0.151, 9.97], [5.534, 3.272, 6.312], [10.226, 8.876, 11.52], [0.074, 8.82, 5.61], [6.182, 8.06, 8.246], [6.534, 6.389, 6.219], [7.602, 4.289, 5.034], [2.514, 9.981, 5.703], [3.943, 3.288, 5.956], [2.536, 7.132, 9.913], [9.007, 8.393, 5.812], [5.382, 0.25, 11.599], [3.984, 0.674, 7.561], [2.973, 6.073, 6.124], [8.116, 2.613, 6.937], [3.692, 1.853, 5.202], [0.538, 2.036, 10.316], [1.454, 4.277, 9.261], [9.042, 3.619, 7.785], [3.614, 4.779, 5.302], [7.008, 1.477, 5.001], [2.209, 2.808, 12.228], [8.846, 6.849, 5.26], [2.686, 5.291, 11.846], [7.387, 3.185, 13.044], [8.65, 8.45, 7.411], [5.913, 5.393, 8.518], [3.782, 0.444, 9.164], [7.81, 1.71, 10.822], [6.775, 2.692, 11.614], [1.925, 1.68, 11.096], [6.102, 5.422, 10.132], [8.97, 7.893, 11.704], [6.311, 3.927, 10.692], [7.038, 2.917, 5.771], [7.94, 9.769, 9.562], [1.665, 5.462, 6.876], [5.462, 1.827, 11.983], [0.92, 5.772, 24.154], [9.657, 4.332, 18.392], [3.32, 4.187, 20.021], [8.56, 7.514, 22.145], [5.84, 0.518, 22.34], [9.115, 7.007, 17.969], [8.604, 2.262, 24.099], [9.876, 5.718, 20.515], [0.915, 2.272, 24.159], [2.637, 7.855, 20.085], [0.646, 5.678, 18.753], [8.063, 5.396, 17.49], [4.869, 4.402, 16.444], [0.913, 9.275, 24.16], [7.312, 4.013, 23.726], [5.735, 6.961, 19.257], [4.388, 9.167, 20.573], [2.558, 9.548, 14.7], [2.122, 5.802, 20.225], [4.733, 5.722, 20.522], [8.56, 4.011, 22.141], [8.604, 9.259, 24.105], [5.839, 4.018, 22.336], [2.062, 7.524, 23.731], [0.59, 0.52, 22.343], [10.773, 0.595, 19.681], [3.31, 7.529, 22.144], [9.949, 2.309, 20.519], [1.969, 9.852, 19.885], [8.56, 0.51, 22.147], [5.839, 7.521, 22.338], [7.244, 2.194, 20.287], [3.702, 0.47, 19.904], [0.588, 7.523, 22.344], [4.724, 2.269, 22.626], [7.311, 7.514, 23.729], [9.664, 9.411, 20.534], [3.649, 1.144, 17.907], [2.06, 0.523, 23.734], [8.609, 5.758, 24.1], [9.975, 2.268, 22.628], [4.495, 2.352, 20.464], [6.163, 2.266, 24.154], [3.356, 9.274, 24.104], [2.026, 1.993, 19.692], [0.8, 5.902, 16.685], [8.539, 3.793, 20.034], [8.963, 7.522, 19.912], [5.838, 2.404, 18.681], [8.872, 0.522, 18.76], [0.787, 3.002, 16.311], [7.574, 0.136, 20.123], [3.311, 4.021, 22.14], [3.361, 5.773, 24.095], [3.358, 2.276, 24.102], [9.977, 5.767, 22.627], [5.812, 0.405, 19.122], [3.186, 3.161, 16.185], [4.598, 4.043, 18.486], [9.973, 9.27, 22.631], [7.309, 0.513, 23.731], [3.352, 5.61, 15.795], [6.167, 5.767, 24.15], [4.728, 5.77, 22.622], [8.438, 4.884, 15.566], [0.589, 4.018, 22.342], [3.881, 7.48, 18.633], [7.143, 8.504, 19.694], [2.065, 4.021, 23.729], [4.723, 9.27, 22.629], [6.162, 9.266, 24.157], [3.31, 0.527, 22.147], [1.994, 4.12, 18.366], [0.24, 4.354, 11.483], [0.747, 8.57, 12.718], [1.741, 4.606, 15.74], [6.101, 6.067, 17.397], [0.524, 8.565, 16.484], [4.868, 0.649, 15.494], [4.977, 7.529, 14.701], [0.766, 7.66, 19.15], [5.801, 2.601, 16.638], [2.526, 9.358, 12.95], [0.79, 0.836, 17.742], [7.513, 4.855, 13.956], [6.894, 6.65, 13.147], [7.502, 5.847, 19.681], [3.378, 7.678, 12.405], [1.244, 4.634, 13.924], [4.297, 10.114, 12.559], [2.069, 2.24, 17.664], [9.044, 1.805, 16.416]]}, "run_times": ["melt and quench of 2 cells with the learned potential PET-MAD, 64 runs (164 atoms): 2,164 to 11,485 s each on 4 vCPUs (AMD EPYC, Intel Xeon).", "r²SCAN relaxation, 126 runs (164 atoms): 118 to 1,470 s each on 16 vCPUs (AMD EPYC, Intel Xeon).", "HSE06 single point, 4 runs (164 atoms): 446 to 1,003 s each on 16 vCPUs (AMD EPYC, Intel Xeon)."]}